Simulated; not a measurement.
{"formula": "MgHfZr2N4", "space_group": "P2/m", "property": "plasma frequency and Fermi velocity", "method": {"name": "r²SCAN", "program": "The DFT code and BoltzTraP2 26.3.1", "known_error": "In our tests on 28 metals, its plasma frequencies missed the measured ones by 13% in the median and were mostly too high, most of all in the magnets Fe and FeSn, at 1.7 and 2.6 times the measured."}, "notes": ["BoltzTraP2 interpolated the bands from 12292 irreducible k-points. The sums over the Fermi surface are at 300 K, without spin–orbit coupling. The plasma frequency is Drude's, unscreened. All electrons are taken to have one mean free path λ, which isn't calculated. Correlations that make electrons heavier are left out."], "structure": {"cell": {"a": 5.523, "b": 3.203, "c": 5.549, "beta": 109.34}, "sites": [["Mg", "1a", 0, 0, 0], ["Hf", "1e", 0.5, 0.5, 0], ["Zr", "1f", 0, 0.5, 0.5], ["Zr", "1g", 0.5, 0, 0.5], ["N", "2m", 0.2531, 0, 0.7579], ["N", "2n", 0.2535, 0.5, 0.2489]], "relaxed_in": "r²SCAN", "starting_structure": "a calculated one from the Alexandria database"}, "values": {"plasma_frequency_eV": 5.67, "rms_fermi_velocity_1e5_m_per_s": 7.98, "resistivity_times_mean_free_path_1e-16_ohm_m2": 12.8, "lowest_plasma_frequency_eV": 5.12, "highest_plasma_frequency_eV": 5.99, "resistivity_times_mean_free_path_along_best_axis_1e-16_ohm_m2": 11.8, "resistivity_times_mean_free_path_along_worst_axis_1e-16_ohm_m2": 15.3}, "ground_state": {"method": "r²SCAN", "program": "dft", "energy_above_hull_meV_per_atom": 35, "magnetic_order": "none"}, "notes_on_the_results": {"notes": ["The plasma frequency is 5.99 eV along b, 5.85 at 6° from a and 5.12 at 6° from the normal to the ab plane, with a root mean square of 5.67. On their own k-mesh, these sums have 0.22 states per eV and atom at the Fermi level.", "The resistivity times λ is 11.8 × 10⁻¹⁶ Ω m² at 5° from a, 12.0 along b and 15.3 at 5° from the normal to the ab plane, with a harmonic mean of 12.8."]}, "run_times": {"this_property": ["r²SCAN single point with band energies, 14 runs (8 atoms, 432 k-points): from 9 s (bands at 225 k-points) to 32 s (bands at 2,459 k-points) on 16 vCPUs (AMD EPYC), summing to 4.2 min.", "BoltzTraP2, band interpolation and Boltzmann transport, 3 runs (8 atoms, 3 bands): from 10 s (225 irreducible k-points) to 14 s (1,616 irreducible k-points) on 4 vCPUs (Intel Xeon), summing to 34 s.", "BoltzTraP2, band interpolation and Boltzmann transport, 2 runs (8 atoms, 3 bands): 53 s (4,422 irreducible k-points) and 7.4 min (12,292 irreducible k-points) on 32 vCPUs.", "Together these used 5.6 vCPU-hours."]}}